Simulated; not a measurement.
{"formula": "Rb3Mn4F12", "space_group": "Im-3m", "property": "optical response and colour of a metal", "method": {"name": "r²SCAN+U (U = 1.7 eV on Mn)", "program": "dft", "known_error": "In our tests on 21 metals, its reflectance near 633 nm missed the measured one by 4 percentage points in the median, but by 19 to 28 in copper, TiN and AuAl₂, and in an earlier test by 38 in VN."}, "notes": ["The spectrum is that of independent particles, without local fields or spin–orbit coupling. The free electrons' damping isn't calculated, but taken as 0.1 eV. The transitions between bands are smeared by 0.1 eV, and their lifetimes, which would smooth peaks and dips, are left out.", "A reflectance is a flat surface's at normal incidence, and the colour is that of its mirror reflection in daylight. They and ε are means over polarisations. The film is free-standing and has that mean ε, and the sunlight is AM1.5G. The sphere is far smaller than the wavelength, and a value for a range is a mean over photon energy.", "These are the figures of the magnetic order that is given, and can change much with that order. The plasma energy and colour can be far off if the moments are false.", "The lowest plasmon is taken as the first energy at which ε₁ rises through zero with an ε₂ under 2, or under 5 if that zero is sharp. The strongest peak of energy loss can lie far higher.", "The remaining notes are on the crystal's structure and ground state.", "r²SCAN+U can choose the wrong magnetic order, or give one to a crystal that really has none."], "caution": "The crystal's structure or ground state is in some doubt; see the notes after the results.", "values": {"unscreened_plasma_energy_of_free_electrons_eV": 1.8, "lowest_plasmon_eV": 1.33, "interband_onset_eV": null, "width_of_clear_window_above_plasmon_eV": 6.77, "reflectance_percent": {"450 nm": 2, "550 nm": 1, "633 nm": 0, "650 nm": 0}, "permittivity_at_633_nm": {"ε1": 1.2, "ε2": 0.07}, "interband_ε2": {"0.5 eV": 2.7, "0.75 eV": 0.65, "1 eV": 0.25, "1.25 eV": 0.13, "1.5 eV": 0.09, "2 eV": 0.01, "3 eV": 0.0, "5 eV": 0.0}, "colour_CIELAB": {"L*": 8, "a*": -3, "b*": -12, "C*": 13}, "sunlight_absorbed_by_an_opaque_piece_percent": 78, "daylight_through_a_10_nm_film_percent": 99, "absorption_of_a_small_sphere_in_water_um2_per_um3": {"400 to 700 nm": 0.37, "700 to 1350 nm": 6.3}, "mean_interband_ε2_from_800_to_2500_nm": 0.52}, "structure": {"cell": {"a": 8.307}, "sites": [["Rb", "6b", 0, 0.5, 0.5], ["Mn", "8c", 0.25, 0.25, 0.25], ["F", "24h", 0, 0.2552, 0.2552]], "relaxed_in": "r²SCAN+U (U = 1.7 eV on Mn)", "starting_structure": "a calculated one from the Alexandria database"}, "ground_state": {"method": "r²SCAN+U", "program": "dft", "energy_above_hull_meV_per_atom": 14, "magnetic_order": "ferromagnetic"}, "notes_on_the_results": {"notes": ["With the transitions between bands, the lowest plasmon lies at 1.33 eV, where the mean ε₁ rises through zero and ε₂, with the free electrons' part, is 0.25.", "The mean ε₂ of the transitions between bands is already over 1 at 0.3 eV, the lowest energy that is looked at, so no onset is given. But it falls under 1 higher up. Counting only energies below 5 eV, it stays there longest from 0.67 eV, and that stretch ends at 8.10 eV. It stays under 1 from the plasmon up to 8.10 eV, which is a clear window of 6.77 eV.", "Between 0.5 and 5 eV, a small sphere of it in water absorbs with its most prominent peak at 0.84 eV, where its cross-section for each volume is 91 μm² per μm³ and ε is −3.4 + 0.97i. The sphere's plasmon needs ε₁ near −3.5 and a small ε₂.", "The remaining notes are on the crystal's structure and ground state.", "The crystal comes out as a metal with its U, which suits insulators: a U favours moments, and an order of charges or orbitals that would open a gap can be missed."]}, "run_times": {"this_property": ["r²SCAN+U single point with independent-particle optics (19 atoms, 8×8×8 k-mesh, 203 bands, k·p interpolation between the k-points, spin-polarised): 77 s on 16 vCPUs (Intel Xeon)."]}}